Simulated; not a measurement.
{"formula": "Zr2FeCoIr2Al2", "space_group": "P-4m2", "property": "relaxed structure and formation energy", "method": {"name": "r²SCAN", "program": "dft", "known_error": "On magnetic metals in our tests, it missed measured formation enthalpies by 0.08 eV per atom and volumes by 2% on average. Its competing phases and elements may have used any of our builds. Put on one zero, their energies agreed within 0.13 meV per atom in nine of ten, but about one magnetic run in fifty ended in another state."}, "notes": ["A learned potential took the relaxation's first steps, and DFT finished it. No distortion of lower symmetry was looked for, except any that an order of spins or orbitals brings, so the crystal may be unstable against one.", "The values with spin–orbit coupling rest on a further run, with no atom moved and the spins started along c. All the others leave it out.", "The hull is built from a list of measured and predicted phases of these elements, in the same method. Most of those were relaxed by a learned potential and then loosely by DFT, which in a few left the potential's cell as it was.", "In our tests the cohesive energies of 22 transition metals missed by 0.4 eV per atom on average, and a compound carries its elements' errors in proportion.", "The states at the Fermi level are averaged over about 0.1 eV.", "A label such as Ir1 counts that element's sites, in the structure's order.", "Our list of phases has no other structure of this formula, so none was compared.", "r²SCAN puts the magnetic metals Cr, Fe and Co too low in energy beside many of their compounds, so one that has been made can seem unstable, most of all where that element is among its competing phases. In our tests, the formation energies of CoSb, Co₂P, Zr₂Co, HfCo₂, FeGe, FeSi and Cr₃Si lay about 0.1 to 0.2 eV per atom above measured ones, but those of Pt's alloys with Cr or Fe (CrPt₃, FePt, FePt₃ and Fe₃Pt) lay about as far below.", "r²SCAN can give a metal moments that are too large, or that the real one lacks, and can choose the wrong order."], "structure": {"cell": {"a": 4.387, "c": 6.213}, "sites": [["Zr", "2g", 0, 0.5, 0.2497], ["Fe", "1a", 0, 0, 0], ["Co", "1c", 0.5, 0.5, 0.5], ["Ir", "1b", 0.5, 0.5, 0], ["Ir", "1d", 0, 0, 0.5], ["Al", "2g", 0, 0.5, 0.7501]], "relaxed_in": "r²SCAN", "before_relaxation": {"source": "a calculated one from the Open Quantum Materials Database", "space_group": "P-4m2", "cell": {"a": 4.405, "c": 6.236}, "sites": [["Zr", "2g", 0, 0.5, 0.2496], ["Fe", "1a", 0, 0, 0], ["Co", "1c", 0.5, 0.5, 0.5], ["Ir", "1b", 0.5, 0.5, 0], ["Ir", "1d", 0, 0, 0.5], ["Al", "2g", 0, 0.5, 0.75]]}}, "values": {"formation_energy_eV_per_atom": -0.73, "energy_above_hull_meV_per_atom": 93, "cohesive_energy_eV_per_atom": 6.01, "band_gap_eV": 0.0, "states_at_fermi_level_per_eV_per_atom": 0.14, "unenhanced_sommerfeld_coefficient_mJ_per_K2_per_mol_of_atoms": 0.34, "density_g_per_cm3": 10.22, "volume_Å3_per_atom": 14.94, "magnetic_order": "antiferromagnetic", "kind_of_order_is_decided_in_this_method": true, "net_moment_μB_per_formula_unit": 0.0, "formation_energy_with_spin_orbit_eV_per_atom": -0.723, "band_gap_with_spin_orbit_eV": 0.0, "states_at_fermi_level_with_spin_orbit_per_eV_per_atom": 0.14, "dimensions_of_bonding": 3, "is_polar": false, "nearest_neighbours_Å": {"Co–Al": 2.69, "Fe–Al": 2.69, "Ir–Al": 2.69, "Zr–Fe": 2.69, "Zr–Ir": 2.69}, "neighbours": {"Zr": "2 Fe at 2.69 Å, 4 Ir at 2.69 Å, 2 Co at 2.69 Å and 6 Al (5 at 3.10 and 1 at 3.11 Å)", "Fe": "4 Zr at 2.69 Å, 4 Al at 2.69 Å and 6 Ir (4 at 3.10 and 2 at 3.11 Å)", "Co": "4 Al at 2.69 Å, 4 Zr at 2.69 Å and 6 Ir (4 at 3.10 and 2 at 3.11 Å)", "Ir1": "4 Zr at 2.69 Å, 4 Al at 2.69 Å, 4 Fe at 3.10 Å and 2 Co at 3.11 Å", "Ir2": "4 Al at 2.69 Å, 4 Zr at 2.69 Å, 4 Co at 3.10 Å and 2 Fe at 3.11 Å", "Al": "2 Fe at 2.69 Å, 4 Ir at 2.69 Å, 2 Co at 2.69 Å and 6 Zr (5 at 3.10 and 1 at 3.11 Å)"}, "lowest_mixture_of_other_formulas": [{"formula": "ZrIrAl", "space_group": "Pnma", "share_of_atoms": 0.75, "formation_energy_eV_per_atom": -1.024, "structure_is_from": "Alexandria"}, {"formula": "FeCo", "space_group": "Pm-3m", "share_of_atoms": 0.25, "formation_energy_eV_per_atom": -0.219, "structure_is_from": "the Materials Project"}], "energy_above_that_mixture_meV_per_atom": 93}, "notes_on_the_results": {"notes": ["The formation energy is relative to ω-Zr (lower in r²SCAN than its usual form), ferromagnetic bcc Fe, ferromagnetic fcc Co (lower in r²SCAN than its usual form), fcc Ir and fcc Al.", "Its electrons could fill whole bands, but these overlap the next by at least 0.97 eV."]}, "run_times": {"relaxation_and_ground_state": ["The learned potential PET-OMat, first guess at the structure, which DFT may not use (8 atoms): 10 s on 4 vCPUs (AMD EPYC).", "r²SCAN single point, 5 runs (8 atoms, spin-polarised): from 45 s (360 k-points, light settings) to 1.9 min (72 k-points) on 4 vCPUs (AMD EPYC), summing to 5.7 min.", "r²SCAN single point (16 atoms, 180 k-points, spin-polarised, light settings): 61 s on 16 vCPUs (AMD EPYC).", "r²SCAN relaxation, 6 runs (spin-polarised): from 15 s (8 atoms, 288 k-points, 5 steps) to 82 s (32 atoms, 72 k-points, 6 steps) on 16 vCPUs (AMD EPYC), summing to 3.3 min.", "r²SCAN single point, 9 runs (8 atoms): from 11 s (392 k-points, light settings) to 47 s (720 k-points, spin-polarised) on 4 vCPUs (AMD EPYC), summing to 4.6 min.", "r²SCAN single point, 10 runs (spin-polarised): from 20 s to 54 s (both of those: 16 atoms, 200 k-points, light settings) on 16 vCPUs (AMD EPYC), summing to 5.8 min.", "r²SCAN relaxation, with its SCF unconverged, 2 runs (8 atoms, 256 k-points, spin-polarised): 90 s (1 step) and 5.5 min (8 steps) on 16 vCPUs (AMD EPYC).", "r²SCAN relaxation, 2 runs (8 atoms, 256 k-points, spin-polarised, 9 steps): 4.4 to 6.3 min each on 16 vCPUs (AMD EPYC).", "r²SCAN single point with band energies (16 atoms, 360 k-points, bands at 100 k-points, spin-polarised): 40 s on 16 vCPUs (AMD EPYC).", "r²SCAN single point with density of states (16 atoms, 5×5×5 k-mesh, 10×10×10 k-mesh for the density of states, spin-polarised): 29 s on 16 vCPUs (AMD EPYC).", "r²SCAN+SOC single point with density of states (16 atoms, 5×5×5 k-mesh, 10×10×10 k-mesh for the density of states): 60 s on 16 vCPUs (AMD EPYC).", "Together these used 8.7 vCPU-hours."]}}